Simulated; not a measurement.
{"formula": "Y3ZrP4", "space_group": "Cmmm", "property": "electric field gradients and quadrupole couplings", "method": {"name": "r²SCAN", "program": "dft", "known_error": "In our tests on 74 crystals, 83 quadrupole couplings of various elements lay typically 10% from the measured ones, and within 25% four times in five, though small ones can be far off."}, "notes": ["The gradients are for atoms at rest. Vzz is the tensor's principal value of largest size. A coupling is the size of eQVzz/h, for the isotope's tabulated quadrupole moment Q (Stone, IAEA, INDC(NDS)-0833, 2021). A site's number counts its element's sites in the structure's order."], "caution": "Some of these results are doubtful; see the notes after them.", "values": {"sites": {"Y1": {"Vzz_1e21_V_per_m2": -0.57, "asymmetry": 0.92}, "Y2": {"Vzz_1e21_V_per_m2": 0.69, "asymmetry": 0.54}, "Zr": {"Vzz_1e21_V_per_m2": 1.12, "asymmetry": 0.92, "Vzz_axis": "along c", "isotope": "91Zr", "quadrupole_coupling_size_MHz": 4.78, "highest_NQR_line_MHz": 1.28}, "P1": {"Vzz_1e21_V_per_m2": -1.14, "asymmetry": 0.12}, "P2": {"Vzz_1e21_V_per_m2": 1.1, "asymmetry": 0.03}}}, "structure": {"cell": {"a": 7.9, "b": 11.123, "c": 3.928}, "sites": [["Y", "2a", 0, 0, 0], ["Y", "4f", 0.25, 0.25, 0.5], ["Zr", "2b", 0.5, 0, 0], ["P", "4h", 0.2612, 0, 0.5], ["P", "4i", 0, 0.2562, 0]], "relaxed_in": "r²SCAN", "starting_structure": "a calculated one from the Alexandria database"}, "ground_state": {"method": "r²SCAN", "program": "dft", "energy_above_hull_meV_per_atom": 12, "magnetic_order": "none"}, "notes_on_the_results": {"notes": ["At Y1, Y2, P1 and P2, a coarser mesh of k-points may change the gradient by up to a quarter, or by 0.04 × 10²¹ V/m² where it is small.", "Where the asymmetry is near 1, Vzz's sign and axis say little."]}, "run_times": {"this_property": ["r²SCAN single point with electric field gradients, 2 runs (8 atoms): 7 s (1,024 k-points) and 9 s (2,448 k-points) on 16 vCPUs (AMD EPYC)."]}}